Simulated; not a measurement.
{"formula": "CaScRh2", "space_group": "P4/mmm", "property": "relaxed structure and formation energy", "method": {"name": "r²SCAN", "program": "dft", "known_error": "On alloys and other crystals with few anions or none in our tests, it missed measured formation enthalpies by 0.05 eV per atom and volumes by 1.5% on average. Its competing phases and elements may have used one too. Put on one zero, their energies agreed within 0.13 meV per atom in nine of ten, but about one magnetic run in fifty ended in another state."}, "notes": ["A learned potential took the relaxation's first steps, and DFT finished it. No distortion of lower symmetry was looked for, except any that an order of spins or orbitals brings, so the crystal may be unstable against one.", "The hull is built from a list of measured and predicted phases of these elements, in the same method. Most of those were relaxed by a learned potential and then loosely by DFT, which in a few left the potential's cell as it was.", "In our tests the cohesive energies of 22 transition metals missed by 0.4 eV per atom on average, and a compound carries its elements' errors in proportion.", "The states at the Fermi level are averaged over about 0.1 eV.", "The formation energy is relative to fcc Ca, hcp Sc (ferromagnetic in r²SCAN, unlike the real metal; the moments lower that metal by about 40 meV per Sc atom) and fcc Rh."], "structure": {"cell": {"a": 3.255, "c": 6.808}, "sites": [["Ca", "1a", 0, 0, 0], ["Sc", "1b", 0, 0, 0.5], ["Rh", "2h", 0.5, 0.5, 0.2799]], "relaxed_in": "r²SCAN", "before_relaxation": {"source": "a calculated one from the Alexandria database", "space_group": "P4/mmm", "cell": {"a": 3.281, "c": 6.84}, "sites": [["Ca", "1a", 0, 0, 0], ["Sc", "1b", 0, 0, 0.5], ["Rh", "2h", 0.5, 0.5, 0.2793]]}}, "values": {"formation_energy_eV_per_atom": -0.717, "energy_above_hull_meV_per_atom": 20, "cohesive_energy_eV_per_atom": 4.97, "band_gap_eV": 0.0, "states_at_fermi_level_per_eV_per_atom": 0.34, "unenhanced_sommerfeld_coefficient_mJ_per_K2_per_mol_of_atoms": 0.8, "density_g_per_cm3": 6.69, "volume_Å3_per_atom": 18.04, "magnetic_order": "none", "dimensions_of_bonding": 3, "is_polar": false, "nearest_neighbours_Å": {"Sc–Rh": 2.75, "Ca–Rh": 2.99}, "neighbours": {"Ca": "8 Rh at 2.99 Å, 4 Ca at 3.26 Å and 2 Sc at 3.40 Å", "Sc": "8 Rh at 2.75 Å, 4 Sc at 3.26 Å and 2 Ca at 3.40 Å", "Rh": "4 Sc at 2.75 Å, 4 Ca at 2.99 Å and 5 Rh (1 at 3.00 and 4 at 3.26 Å)"}, "lowest_mixture_of_other_formulas": [{"formula": "CaSc4Rh5", "space_group": "P4/mmm", "share_of_atoms": 0.625, "formation_energy_eV_per_atom": -0.941, "structure_is_from": "OQMD"}, {"formula": "CaRh2", "space_group": "P6_3/mmc", "share_of_atoms": 0.211, "formation_energy_eV_per_atom": -0.448, "structure_is_by_analogy": true}, {"formula": "Ca5Rh2", "space_group": "C2/c", "share_of_atoms": 0.164, "formation_energy_eV_per_atom": -0.333, "structure_is_from": "Alexandria"}], "energy_above_that_mixture_meV_per_atom": 20}, "notes_on_the_results": {"notes": ["Learned potentials relaxed some other structures of this formula and put them higher, and DFT didn't calculate them. The nearest is in space group Fm-3m, and is estimated to lie about 80 meV per atom higher.", "The relaxed crystal is itself among the listed phases, one from Alexandria.", "No lower state came from starting with parallel spins."]}, "run_times": {"relaxation_and_ground_state": ["The learned potential PET-MAD, first guess at the structure, which DFT may not use (4 atoms): 10 s on 4 vCPUs (AMD EPYC).", "r²SCAN single point, 4 runs (4 atoms): from 5 s (432 k-points, light settings) to 8 s (432 k-points, spin-polarised, light settings) on 4 vCPUs (AMD EPYC), summing to 28 s.", "r²SCAN relaxation (4 atoms, 512 k-points, 5 steps): 10 s on 4 vCPUs (AMD EPYC).", "r²SCAN relaxation (4 atoms, 2,800 k-points, 6 steps): 14 s on 16 vCPUs (AMD EPYC).", "r²SCAN single point with band energies (4 atoms, 576 k-points, bands at 269 k-points): 9 s on 4 vCPUs (AMD EPYC).", "Together these used 7.5 vCPU-minutes."]}}